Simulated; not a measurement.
{"formula": "Be(OH)2", "space_group": "P4_12_12", "property": "relaxed structure and formation energy", "method": {"name": "r²SCAN", "program": "dft", "known_error": "On oxides and halides in our tests, it missed measured formation enthalpies by 0.07 eV per atom and volumes by 1% on average. Its competing phases and elements may have used any of our builds. Put on one zero, their energies agreed within 0.13 meV per atom in nine of ten, but about one magnetic run in fifty ended in another state."}, "notes": ["The hull is built from a list of measured and predicted phases of these elements, in the same method. Most of those were relaxed by a learned potential and then loosely by DFT, which in a few left the potential's cell as it was.", "The formation energy leaves out zero-point energy, which matters with so much hydrogen.", "The formation energy is relative to hcp Be, O₂ molecules and H₂ molecules.", "A real form can lie above another if it is made at high pressure or temperature. DFT can also misrank two forms, as r²SCAN puts rutile above anatase, and hcp Co above bcc.", "The gap in r²SCAN is typically 20 to 30% too narrow, by our tests."], "values": {"formation_energy_eV_per_atom": -1.811, "energy_above_hull_meV_per_atom": 15, "cohesive_energy_eV_per_atom": 4.64, "band_gap_eV": 6.21, "gap_is_direct": true, "least_direct_gap_eV": 6.21, "density_g_per_cm3": 2.12, "volume_Å3_per_atom": 6.73, "magnetic_order": "none", "dimensions_of_bonding": 3, "is_polar": false, "nearest_neighbours_Å": {"O–H": 0.97, "Be–O": 1.63}, "neighbours": {"Be": "4 O at 1.63 Å [BeO₄ tetrahedron]", "O": "1 H at 0.97 Å and 2 Be at 1.63 Å (Be–O–Be 126°)", "H": "1 O at 0.97 Å, facing 1 O at 2.12 Å (O–H···O 163°)"}, "shortest_distances_of_other_pairs_Å": {"Be–Be": 2.91}, "lowest_mixture_of_other_formulas": [{"formula": "H2O", "space_group": "Cmc2_1", "share_of_atoms": 0.6, "formation_energy_eV_per_atom": -1.045, "structure_is_from": "the Materials Project"}, {"formula": "BeO", "space_group": "P6_3mc", "share_of_atoms": 0.4, "formation_energy_eV_per_atom": -2.978, "structure_is_from": "the Materials Project"}], "energy_above_that_mixture_meV_per_atom": 7}, "measured": ["Measured on Be(OH)2 (P212121): cohesive energy 517.98 kcal/mol (single crystal, atomization enthalpy at 298.15 K).", "Measured on Be(OH)2 (P212121): cohesive energy 517.98 kcal/mol, or 4.4924 eV per atom (single crystal, atomization enthalpy at 298.15 K).", "Measured on Be(OH)2 (P212121): density 1.92 g/cm³ (298 K).", "Measured on Be(OH)2 (P212121): density 2.01 g/cm³.", "Measured on Be(OH)2 (P212121): density 1.909 g/cm³.", "Measured on Be(OH)2 (α): formation enthalpy -907.1 kJ/mol, or -1.88 eV/atom (298 K).", "Measured on Be(OH)2 (α): formation enthalpy -902.5 kJ/mol (298.15 K).", "Measured on BeH2O2 (P212121): volume 7.38 Å³/atom (diffraction)."], "structure": {"cell": {"a": 4.786, "c": 5.878}, "sites": [["Be", "4a", 0.1694, 0.1694, 0], ["O", "8b", 0.1665, 0.7742, 0.478], ["H", "8b", 0.0821, 0.7432, 0.932]], "relaxed_in": "r²SCAN", "before_relaxation": {"source": "a calculated one from the Materials Project", "space_group": "P2_12_12_1", "cell": {"a": 4.836, "b": 4.844, "c": 5.793}, "sites": [["Be", "4a", 0.0753, 0.1718, 0.3748], ["O", "4a", 0.0345, 0.8334, 0.3568], ["O", "4a", 0.0895, 0.7661, 0.89], ["H", "4a", 0.0025, 0.9133, 0.7974], ["H", "4a", 0.1928, 0.7543, 0.4408]]}}, "notes_on_the_results": {"notes": ["DFT reaches this structure both by itself and after a learned potential has taken the relaxation's first steps. No distortion of lower symmetry was looked for, except any that an order of spins or orbitals brings, so the crystal may be unstable against one.", "The crystal's relaxation began in space group P2_12_12_1 with 20 atoms in the primitive cell, and ended within 0.03 Å of the higher symmetry of space group P4_12_12.", "Through its 4 O, Be shares corners with 4 Be (Be–O–Be 126°).", "The crystal lies 15 meV per atom above another structure of this formula, a measured one (COD 9014803) in space group P2_12_12_1. That structure has a formation energy of −1.826 eV per atom and 7.3 Å³ per atom, and is listed with 20 atoms in its primitive cell. On its own mesh of k-points, that structure's gap is 6.2 eV in r²SCAN.", "The relaxed crystal is itself among the listed phases, one from the Materials Project, and the Materials Project or the COD lists a sample in that entry's space group, which needn't be the relaxed crystal's.", "No moments survive from a start with parallel spins.", "The band gap is direct, at Γ."]}, "run_times": {"relaxation_and_ground_state": ["The learned potential PET-MAD, first guess at the structure, which DFT may not use (20 atoms): 13 s on 4 vCPUs (Intel Xeon).", "r²SCAN single point, 3 runs (20 atoms): from 9 s (72 k-points, spin-polarised) to 12 s (288 k-points) on 4 vCPUs (Intel Xeon), summing to 30 s.", "r²SCAN relaxation, 2 runs (20 atoms): 19 s (48 k-points, 5 steps) and 36 s (72 k-points, 9 steps) on 4 vCPUs (Intel Xeon).", "r²SCAN single point with band energies, 2 runs (20 atoms, 64 k-points): 6 s (bands at 10 k-points) and 12 s (bands at 61 k-points) on 4 vCPUs (Intel Xeon).", "Together these used 7.7 vCPU-minutes."]}}